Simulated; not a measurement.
{"formula": "MgAl2S4", "space_group": "R-3m", "property": "phonon spectrum", "method": {"name": "harmonic phonons by finite displacements in r²SCAN+rVV10", "program": "The DFT code for the forces and phonopy 4.13 for the interpolation, with our own scripts for the force constants and sums", "known_error": "In our tests of r²SCAN on insulators without moments, the highest optical frequency at Γ, without any longitudinal shift, was typically 1.3% from the measured one (91 crystals) and the entropy at 298 K 1.2% (62), with nine in ten within about 6 and 4%, but one soft polar mode was 30% too low."}, "notes": ["The force constants are from frozen waves at 8 distinct wavevectors, on a superlattice that is at least 14 Å across.", "The LO–TO splitting is from Born charges and ε∞ found by perturbation theory with r²SCAN.", "The sums over the modes are given whether or not the crystal survives to each temperature, and leave out anharmonicity and thermal expansion.", "An instability between the calculated wavevectors could be missed, as could a weak one to a uniform strain.", "The Debye temperature is that of a Debye spectrum with the same mean frequency, and can lie far from the usual one, which rests on the sound waves.", "The dispersion's lines are in the reciprocal axes of the conventional cell, and run from Γ up to the wave that doubles the primitive cell. A point with * is interpolated, which is least sure for the lowest branches, and can make a real mode imaginary. At ζ = 0 the longitudinal modes have their shift for that direction.", "Wavevectors q are in the reciprocal axes of the conventional cell.", "The remaining notes are on the crystal's structure and ground state.", "The gap in r²SCAN+rVV10 is typically 20 to 30% too narrow, by our tests."], "structure": {"cell": {"a": 3.685, "c": 36.643}, "sites": [["Mg", "3a", 0, 0, 0], ["Al", "6c", 0, 0, 0.2369], ["S", "6c", 0, 0, 0.1224], ["S", "6c", 0, 0, 0.2957]], "relaxed_in": "r²SCAN+rVV10", "starting_structure": "a calculated one from the Materials Project"}, "values": {"has_imaginary_modes": false, "highest_frequency_cm-1": 597, "optical_frequencies_at_gamma_cm-1": [59, 59, 76, 76, 143, 176, 176, 259, 294, 294, 334, 363, 363, 364, 364, 383, 543, 597], "frequencies_at_zone_boundary_cm-1": {"q = (0, 0, 3/2)": [23, 23, 43, 51, 51, 79, 79, 132, 176, 176, 274, 294, 294, 332, 363, 363, 364, 364, 389, 595, 597], "q = (1/2, 0, 1/2)": [106, 135, 146, 147, 152, 155, 201, 202, 210, 268, 294, 307, 321, 344, 346, 348, 372, 401, 406, 512, 520], "q = (0, 1/2, 1)": [106, 135, 144, 151, 153, 154, 201, 205, 209, 267, 293, 307, 320, 344, 346, 349, 372, 397, 410, 509, 521]}, "dispersion_cm-1": {"(ζ, 0, 0)": {"ζ = 0": [0, 0, 0, 59, 59, 76, 79, 143, 176, 176, 259, 294, 309, 334, 363, 364, 364, 383, 458, 543, 597], "ζ = 3/8*": [100, 120, 137, 140, 146, 160, 198, 206, 217, 249, 286, 305, 310, 326, 345, 348, 360, 414, 429, 507, 530], "ζ = 3/4": [82, 83, 116, 119, 125, 167, 182, 187, 190, 224, 263, 294, 300, 323, 352, 354, 355, 426, 432, 522, 548], "ζ = 9/8*": [45, 50, 79, 83, 95, 114, 123, 144, 180, 196, 260, 295, 297, 343, 355, 359, 362, 397, 426, 555, 577], "ζ = 3/2": [106, 135, 144, 151, 153, 154, 201, 205, 209, 267, 293, 307, 320, 344, 346, 349, 372, 397, 410, 509, 521]}, "(ζ, ζ, 0)": {"ζ = 0": [0, 0, 0, 59, 59, 76, 79, 143, 176, 176, 259, 294, 309, 334, 363, 364, 364, 383, 458, 543, 597], "ζ = 1/6*": [92, 111, 122, 147, 148, 163, 180, 187, 216, 224, 263, 292, 300, 328, 349, 356, 358, 418, 437, 508, 541], "ζ = 1/4": [125, 138, 147, 156, 189, 199, 204, 209, 210, 257, 279, 300, 308, 339, 347, 354, 358, 400, 408, 502, 518], "ζ = 1/3*": [131, 151, 151, 182, 195, 201, 201, 226, 228, 255, 288, 304, 304, 347, 348, 360, 364, 383, 384, 506, 506], "ζ = 1/2": [106, 135, 144, 151, 153, 154, 201, 205, 209, 267, 293, 307, 320, 344, 346, 349, 372, 397, 410, 509, 521]}, "(0, 0, ζ)": {"ζ = 0": [0, 0, 0, 59, 59, 76, 76, 143, 176, 176, 269, 294, 294, 334, 363, 363, 364, 364, 389, 596, 597], "ζ = 3/8*": [8, 8, 15, 58, 58, 77, 77, 142, 176, 176, 270, 294, 294, 333, 363, 363, 364, 364, 389, 596, 597], "ζ = 3/4*": [15, 15, 29, 55, 55, 78, 78, 138, 176, 176, 272, 294, 294, 333, 363, 363, 364, 364, 389, 595, 597], "ζ = 9/8*": [21, 21, 39, 52, 52, 79, 79, 134, 176, 176, 273, 294, 294, 332, 363, 363, 364, 364, 389, 595, 597], "ζ = 3/2": [23, 23, 43, 51, 51, 79, 79, 132, 176, 176, 274, 294, 294, 332, 363, 363, 364, 364, 389, 595, 597]}}, "density_of_states": {"bin_width_cm-1": 40, "percent_of_modes": [0, 2, 7, 15, 11, 10, 5, 12, 17, 4, 7, 1, 5, 4, 1]}, "mean_frequency_cm-1": 275, "mean_frequency_by_element_cm-1": {"Mg": 251, "Al": 322, "S": 257}, "debye_temperature_of_the_mean_frequency_K": 527, "widest_gap_cm-1": 44, "branch_groups": [{"branches": 19, "range_cm-1": [0, 458], "kinetic_energy_percent": {"S": 59, "Al": 25, "Mg": 16}}, {"branches": 2, "range_cm-1": [502, 597], "kinetic_energy_percent": {"Al": 58, "S": 42}}], "zero_point_energy_meV_per_atom": 51.1, "vibrational_free_energy_meV_per_atom": {"50 K": 51, "100 K": 49, "200 K": 38, "298 K": 19, "600 K": -81, "1000 K": -270}, "vibrational_entropy_J_per_K_mol_atoms": {"50 K": 1.3, "100 K": 5.5, "200 K": 15.2, "298 K": 23.0, "600 K": 39.0, "1000 K": 51.4}, "isochoric_heat_capacity_J_per_K_mol_atoms": {"50 K": 3.2, "100 K": 9.7, "200 K": 17.9, "298 K": 21.2, "600 K": 23.9, "1000 K": 24.6}, "isochoric_specific_heat_at_298_K_J_per_g_K": 0.718, "mean_on_site_force_constant_N_per_m": {"Mg": 102, "Al": 199, "S": 152}, "rms_displacement_along_one_axis_at_298_K_Å": {"Mg": 0.107, "Al": 0.093, "S": 0.095}, "rms_displacement_along_one_axis_at_0_K_Å": {"Mg": 0.059, "Al": 0.052, "S": 0.052}, "rms_displacement_by_axis_at_298_K_Å": {"Mg": {"c": 0.117, "perpendicular to c": 0.102}, "Al": {"c": 0.1, "perpendicular to c": 0.09}, "S": {"c": 0.099, "perpendicular to c": 0.093}}}, "ground_state": {"method": "r²SCAN+rVV10", "program": "dft", "energy_above_hull_meV_per_atom": 38, "magnetic_order": "none"}, "notes_on_the_results": {"notes": ["The optical frequencies at Γ are without the shift of the longitudinal modes, which takes none above the highest.", "The zone's boundary is listed only where a wave doubles the cell. The softest mode there has 63% of its kinetic energy on S, 23% on Al and 14% on Mg, and moves the atoms mostly perpendicular to c.", "The remaining notes are on the crystal's structure and ground state.", "The crystal lies 38 meV per atom above another structure of this formula, a measured one (COD 1536643) in space group Pnma."]}, "run_times": {"this_property": ["r²SCAN+rVV10 single point, 9 runs (7 atoms, 128 k-points): 6 to 14 s each on 4 vCPUs (AMD EPYC), summing to 88 s.", "r²SCAN+rVV10 single point, 46 runs: from 5 s (14 atoms, 64 k-points) to 25 s (28 atoms, 32 k-points) on 16 vCPUs, summing to 9.7 min.", "r²SCAN DFPT permittivity and Born charges with their ground state (7 atoms, 121 k-points, further k-points of its own for the field's response): 24 s on 4 vCPUs (AMD EPYC).", "phonopy, phonon spectrum and thermal properties from given force constants (7 atoms): 3 s on 4 vCPUs (AMD EPYC).", "phonopy, phonon density of states from given force constants (7 atoms): 3 s on 4 vCPUs (AMD EPYC).", "phonopy, phonon dispersion from given force constants (7 atoms): 3 s on 4 vCPUs (AMD EPYC).", "Together these used 2.7 vCPU-hours."]}}